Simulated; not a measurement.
{"formula": "KCaDyCl6", "space_group": "P-31c", "property": "effective masses", "method": {"name": "r²SCAN+rVV10 without spin–orbit coupling or phonons, as the bare bands' conductivity masses, averaged over each edge's carriers at 300 K", "program": "Our DFT code and BoltzTraP2 26.3.1"}, "notes": ["A carrier's mass is the harmonic mean over directions.", "The distance to the next band is the least at one k-point, among the states within 0.1 eV of the edge.", "Real 4f levels, which are left out, can lie within the gap, and then take the place of a band edge.", "Coordinates of k are in the reciprocal axes of the conventional cell.", "The remaining notes are on the crystal's structure and ground state.", "Dy is calculated as trivalent, with its 4f electrons held in the core, so their moment and levels are left out. Its PAW file is pslibrary's, regenerated with an added f projector that was set by agreement with VASP.", "The gap in r²SCAN+rVV10 is usually too narrow, but the 4f levels that are left out, above all Pr's and Tb's, can really lie inside a wide gap, and make the real one narrower still."], "caution": "Some of these results are doubtful; see the notes after them.", "values": {"electron_mass_mₑ": 3.4, "electron_masses_by_direction_mₑ": {"in the ab plane": 2.6, "along c": 8.4}, "electron_density_of_states_mass_mₑ": 6.4, "effective_density_of_conduction_states_at_300_K_per_cm3": 4.1e+20, "conduction_bottom_at": "M", "distance_to_the_next_conduction_band_eV": 0.0, "hole_mass_mₑ": 4.9, "hole_masses_by_direction_mₑ": {"in the ab plane": 16, "along c": 2.1}, "hole_density_of_states_mass_mₑ": 11, "effective_density_of_valence_states_at_300_K_per_cm3": 9e+20, "valence_top_at": "near k = (0.22, 0, 0)", "distance_to_the_next_valence_band_eV": 0.0}, "structure": {"cell": {"a": 7.008, "c": 12.86}, "sites": [["K", "2b", 0, 0, 0], ["Ca", "2c", "1/3", "2/3", 0.25], ["Dy", "2d", "2/3", "1/3", 0.25], ["Cl", "12i", 0.0096, 0.3729, 0.6335]], "relaxed_in": "r²SCAN+rVV10", "starting_structure": "a calculated one from the Alexandria database"}, "ground_state": {"method": "r²SCAN+rVV10", "program": "our DFT code", "energy_above_hull_meV_per_atom": 23, "magnetic_order_without_4f_moments": "none"}, "notes_on_the_results": {"on_the_method": {"known_error": "We have no test on bands as narrow as its electrons' and holes', whose masses depend strongly on the functional, and whose real carriers often hop as small polarons."}}, "run_times": {"this_property": ["Our DFT code, r²SCAN+rVV10 single point with band energies, 5 runs (18 atoms, 32 k-points): from 18 s (bands at 24 k-points) to 52 s (bands at 320 k-points) on 16 vCPUs (Intel Xeon), summing to 2.4 min.", "Our DFT code, r²SCAN+rVV10 single point with band energies (18 atoms, 32 k-points, bands at 1 k-point): 22 s on 4 vCPUs (Intel Xeon).", "BoltzTraP2, band interpolation and Boltzmann transport (18 atoms, 18 bands, 190 irreducible k-points): 6 s on 4 vCPUs (AMD EPYC).", "Together these used 41 vCPU-minutes."]}}